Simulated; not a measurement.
{"material": "CaSnO₃/Ba₀.₅Pb₀.₅TiO₃ on GdScO₃(001)", "family": "junctions of perovskite oxides", "design": {"substrate": "GdScO3", "face": "001", "first": "CaSnO3", "second": "Ba0.5Pb0.5TiO3"}, "junction": "CaSnO₃/Ba₀.₅Pb₀.₅TiO₃ on GdScO₃(001)", "structure": "perovskite", "substrate": "GdScO₃", "face": "(001)", "method": {"program": "dft", "version": "0.2.0 for most permittivities and relaxations of superlattices", "settings": "PAW at 520 eV. Each layer is relaxed in r²SCAN as a strained bulk crystal. Its band edges are those of a dielectric-dependent hybrid, which is PBE0 with its share of exact exchange set once to the inverse of the layer's electronic permittivity in r²SCAN. r²SCAN adds the shifts from a finer k-mesh and from spin–orbit coupling. The potentials at the atoms of an r²SCAN superlattice line up the two layers, whose middles are held while the interfaces relax, and the barriers are the mean of its two interfaces'."}, "check_against_measurements": {"summary": "The barrier for holes was compared with five measured junctions (Schafranek et al., 2011; Treske et al., 2015; Baniecki et al., 2017; Kim et al., 2019; Hoffmann et al., 2026), which are too few for a verdict. Two of the five are photoemission values that their authors think 0.3 and 0.4 eV too small, and two more junctions were left out since laboratories disagree. Its mean error was 0.58 eV in a value, more than the measured values' mean size of 0.34 eV, and 0.43 eV in a change between two junctions, which beats predicting no change (0.73 eV) only through one of the five. Two barriers calculated as 1.1 eV were measured as 0.16 and 0.30 eV, and one calculated as −0.54 eV as 0.15 eV. HSE06, which hadn't been chosen beforehand, did better on the same five, with 0.37 eV in a value and 0.16 eV in a change. The barrier for electrons did worse than predicting no change, with a mean error of 1.2 eV on six junctions, whose values were derived from valence offsets and gaps, or from tunnelling fits that their authors call underestimates (Kim et al., 2017 and 2019; Cho et al., 2021). Alloys and the gaps are unchecked.", "properties": {"barrier for holes": {"bar": "missed, with too few cases, an error in a change of 0.43 eV, against a bar of 0.35 and 0.73 for predicting no change, and an error in a value of 0.58 eV, against a bar of 0.17", "least_change_taken_as_resolved": "0.75 eV"}}, "failed": {"barrier for electrons": "an error in a change of 0.83 eV, against a bar of 0.13 and 0.27 for predicting no change"}}, "warnings": "An alloy is one small ordered cell, the interfaces are undoped, and the atoms don't vibrate. Whether a layer could be grown, or would relax its strain, separate or take another structure, is untested. Each bulk layer keeps a centre of inversion, so a ferroelectric is calculated unpolarised. The superlattice's free planes can polarise. In five junctions with a titanate, barring their moves in the plane changed the r²SCAN line-up by up to 0.05 eV. Relaxed in the DFT code's r²SCAN, eleven alloys' lattice constants lay from 0.1% below to 0.8% above the interpolated ones, so an alloy's strains can be out by that much. Two B cations in equal amounts are in rock-salt order, whose gap may be far from a random alloy's. The layers share an AO plane at one interface and a BO₂ plane at the other, and the barriers are the mean of the two. Those planes leave no charge even where the cations' valences differ, so any electron gas is left out.", "definitions": "The barrier for electrons is the second layer's conduction edge less the first's, and that for holes is the first's valence edge less the second's. Of the four methods, the last is the result, and the only one that the check against measurements speaks of. The substrate only sets the lattice in the plane. Strain is positive under tension, against a lattice that in an alloy is interpolated linearly between calculated ones.", "barriers_from_the_first_layer_into_the_second_eV": {"r²SCAN": {"electrons": -0.583, "holes": -0.843}, "HSE06": {"electrons": -0.345, "holes": -1.199}, "dielectric-dependent hybrid": {"electrons": -0.667, "holes": -1.7}, "that hybrid with spin–orbit coupling": {"electrons": -0.694, "holes": -1.711}}, "calculated_alignment": "straddling (type I)", "layers": [{"material": "CaSnO₃", "is_an_ordered_model_of_an_alloy": false, "strains_along_the_cell_vectors_in_the_plane_percent": [0.14, 0.14], "principal_strains_in_the_plane_percent": [0.14, 0.14], "strain_along_the_growth_percent": -0.18, "mean_bonds_A": {"Sn–O": 2.064}, "mean_B_O_B_angles_degrees": {"in the plane": 147.5, "across the plane": 145.6}, "electronic_permittivity_r2scan": 3.93, "share_of_exact_exchange": 0.254, "orbitals_of_the_edges_r2scan": {"valence": {"O 2p": 0.99, "Ca 3p": 0.005}, "conduction": {"O 2s": 0.245, "O 2p": 0.225, "Sn 5s": 0.385, "Ca 3s": 0.007, "Ca 4s": 0.138}}, "gap_eV": {"r²SCAN": 3.269, "HSE06": 4.188, "dielectric-dependent hybrid": 4.95, "that hybrid with spin–orbit coupling": 4.954}, "structure_before_relaxing_A": {"symbols": ["O", "O", "O", "O", "O", "O", "O", "O", "O", "O", "O", "O", "Sn", "Sn", "Sn", "Sn", "Ca", "Ca", "Ca", "Ca"], "cell": [[5.601, 0.0, 0.0], [0.0, 5.601, 0.0], [0.0, 0.0, 7.90222]], "positions": [[1.260225, 1.540275, -0.197573], [4.060725, 1.260225, 0.197573], [1.540275, 4.340775, -0.197573], [4.340775, 4.060725, 0.197573], [0.280025, 0.0, 1.975555], [2.520475, 2.8005, 1.975555], [1.260225, 1.540275, 4.148683], [4.060725, 1.260225, 3.753537], [1.540275, 4.340775, 4.148683], [4.340775, 4.060725, 3.753537], [-0.280025, 0.0, 5.926665], [3.080525, 2.8005, 5.926665], [0.0, 0.0, 0.0], [2.8005, 2.8005, 0.0], [0.0, 0.0, 3.95111], [2.8005, 2.8005, 3.95111], [2.8005, 0.0, 1.975555], [0.0, 2.8005, 1.975555], [2.8005, 0.0, 5.926665], [0.0, 2.8005, 5.926665]]}, "structure_after_relaxing_A": {"symbols": ["O", "O", "O", "O", "O", "O", "O", "O", "O", "O", "O", "O", "Sn", "Sn", "Sn", "Sn", "Ca", "Ca", "Ca", "Ca"], "cell": [[5.601, 0.0, 0.0], [0.0, 5.601, 0.0], [0.0, 0.0, 7.894734]], "positions": [[1.118639, 1.672718, 7.470763], [3.919139, 1.127782, 0.42397], [1.681861, 4.473218, 7.470763], [4.482361, 3.928282, 0.42397], [0.574313, 0.209046, 1.973683], [2.226187, 3.009546, 1.973683], [1.118639, 1.672718, 4.371337], [3.919139, 1.127782, 3.523397], [1.681861, 4.473218, 4.371337], [4.482361, 3.928282, 3.523397], [5.026687, -0.209046, 5.92105], [3.374813, 2.591454, 5.92105], [0.0, 0.0, -0.0], [2.8005, 2.8005, -0.0], [0.0, 0.0, 3.947367], [2.8005, 2.8005, 3.947367], [2.863653, -0.270305, 1.973683], [-0.063153, 2.530195, 1.973683], [2.737347, 0.270305, 5.92105], [0.063153, 3.070805, 5.92105]]}}, {"material": "Ba₀.₅Pb₀.₅TiO₃", "is_an_ordered_model_of_an_alloy": true, "strains_along_the_cell_vectors_in_the_plane_percent": [-0.09, -0.09], "principal_strains_in_the_plane_percent": [-0.09, -0.09], "strain_along_the_growth_percent": 0.09, "mean_bonds_A": {"Ti–O": 1.982}, "mean_B_O_B_angles_degrees": {"in the plane": 179.4, "across the plane": 180.0}, "electronic_permittivity_r2scan": 6.74, "share_of_exact_exchange": 0.148, "orbitals_of_the_edges_r2scan": {"valence": {"O 2p": 0.748, "Pb 6s": 0.251}, "conduction": {"Ti 3d": 0.998}}, "gap_eV": {"r²SCAN": 1.844, "HSE06": 2.644, "dielectric-dependent hybrid": 2.583, "that hybrid with spin–orbit coupling": 2.549}, "structure_before_relaxing_A": {"symbols": ["O", "O", "O", "O", "O", "O", "O", "O", "O", "O", "O", "O", "Ti", "Ti", "Ti", "Ti", "Ba", "Pb", "Ba", "Pb"], "cell": [[5.601, 0.0, 0.0], [0.0, 5.601, 0.0], [0.0, 0.0, 7.933246]], "positions": [[1.260225, 1.540275, -0.198308], [4.060725, 1.260225, 0.198308], [1.540275, 4.340775, -0.198308], [4.340775, 4.060725, 0.198308], [0.280082, 0.0, 1.983312], [2.520418, 2.8005, 1.983312], [1.260225, 1.540275, 4.164931], [4.060725, 1.260225, 3.768315], [1.540275, 4.340775, 4.164931], [4.340775, 4.060725, 3.768315], [-0.280082, 0.0, 5.949935], [3.080582, 2.8005, 5.949935], [0.0, 0.0, 0.0], [2.8005, 2.8005, 0.0], [0.0, 0.0, 3.966623], [2.8005, 2.8005, 3.966623], [2.8005, 0.0, 1.983312], [0.0, 2.8005, 1.983312], [2.8005, 0.0, 5.949935], [0.0, 2.8005, 5.949935]]}, "structure_after_relaxing_A": {"symbols": ["O", "O", "O", "O", "O", "O", "O", "O", "O", "O", "O", "O", "Ti", "Ti", "Ti", "Ti", "Ba", "Pb", "Ba", "Pb"], "cell": [[5.601, 0.0, 0.0], [0.0, 5.601, 0.0], [0.0, 0.0, 7.935981]], "positions": [[1.392614, 1.407894, 7.935836], [4.208458, 1.407951, 0.000191], [1.392542, 4.193049, 7.935789], [4.208386, 4.193106, 0.000145], [0.000212, -4.1e-05, 1.983995], [2.800161, 2.800512, 1.983995], [1.392614, 1.407894, 3.968135], [4.208458, 1.407951, 3.967799], [1.392542, 4.193049, 3.968182], [4.208386, 4.193106, 3.967845], [5.600788, 4.1e-05, 5.951986], [2.800839, 2.800488, 5.951986], [0.0, 0.0, 0.0], [2.8005, 2.8005, 0.0], [0.0, 0.0, 3.96799], [2.8005, 2.8005, 3.96799], [2.800519, -7e-06, 1.983995], [9.5e-05, 2.800478, 1.983995], [2.800481, 7e-06, 5.951986], [-9.5e-05, 2.800522, 5.951986]]}}], "superlattice": {"thicknesses_A": {"Ba₀.₅Pb₀.₅TiO₃": 21.8, "CaSnO₃": 25.7}, "atoms_held": [1, 3, 6, 8, 11, 14, 17, 20, 23, 26, 29, 31, 34, 36, 39, 42, 45, 48, 51, 53, 56, 59, 63, 66, 70, 73, 76, 79, 82, 85, 89, 92, 95, 98, 102, 105, 108, 111, 115, 118], "structure_before_relaxing_A": {"symbols": ["O", "O", "O", "O", "O", "O", "O", "O", "O", "O", "O", "O", "O", "O", "O", "O", "O", "O", "O", "O", "O", "O", "O", "O", "O", "O", "O", "O", "O", "O", "O", "O", "O", "Ti", "Ti", "Ti", "Ti", "Ti", "Ti", "Ti", "Ti", "Ti", "Ti", "Ti", "Ba", "Ba", "Ba", "Pb", "Pb", "Pb", "Ba", "Ba", "Pb", "Pb", "Pb", "O", "O", "O", "O", "O", "O", "O", "O", "O", "O", "O", "O", "O", "O", "O", "O", "O", "O", "O", "O", "O", "O", "O", "O", "O", "O", "O", "O", "O", "O", "O", "O", "O", "O", "O", "O", "O", "O", "O", "Sn", "Sn", "Sn", "Sn", "Sn", "Sn", "Sn", "Sn", "Sn", "Sn", "Sn", "Sn", "Sn", "Ca", "Ca", "Ca", "Ca", "Ca", "Ca", "Ca", "Ca", "Ca", "Ca", "Ca", "Ca", "Ca"], "cell": [[5.601, 0.0, 0.0], [0.0, 5.601, 0.0], [0.0, 0.0, 47.481833]], "positions": [[1.392614, 1.407894, 47.481688], [1.392614, 1.407894, 7.935836], [1.392614, 1.407894, 15.871817], [4.208458, 1.407951, 7.936172], [4.208458, 1.407951, 15.872153], [1.392542, 4.193049, 47.481641], [1.392542, 4.193049, 7.935789], [1.392542, 4.193049, 15.87177], [4.208386, 4.193106, 7.936126], [4.208386, 4.193106, 15.872107], [0.000212, 5.600959, 1.983995], [0.000212, 5.600959, 9.919976], [0.000212, 5.600959, 17.855957], [2.800161, 2.800512, 1.983995], [2.800161, 2.800512, 9.919976], [2.800161, 2.800512, 17.855957], [1.392614, 1.407894, 3.968135], [1.392614, 1.407894, 11.904116], [1.392614, 1.407894, 19.840097], [4.208458, 1.407951, 3.967799], [4.208458, 1.407951, 11.90378], [4.208458, 1.407951, 19.839761], [1.392542, 4.193049, 3.968182], [1.392542, 4.193049, 11.904163], [1.392542, 4.193049, 19.840144], [4.208386, 4.193106, 3.967845], [4.208386, 4.193106, 11.903826], [4.208386, 4.193106, 19.839807], [5.600788, 4.1e-05, 5.951986], [5.600788, 4.1e-05, 13.887967], [2.800839, 2.800488, 5.951986], [2.800839, 2.800488, 13.887967], [2.800839, 2.800488, 21.823948], [0.0, -0.0, 0.0], [0.0, -0.0, 7.935981], [0.0, -0.0, 15.871962], [2.8005, 2.8005, 7.935981], [2.8005, 2.8005, 15.871962], [0.0, -0.0, 3.96799], [0.0, -0.0, 11.903971], [0.0, -0.0, 19.839952], [2.8005, 2.8005, 3.96799], [2.8005, 2.8005, 11.903971], [2.8005, 2.8005, 19.839952], [2.800519, 5.600993, 1.983995], [2.800519, 5.600993, 9.919976], [2.800519, 5.600993, 17.855957], [9.5e-05, 2.800478, 1.983995], [9.5e-05, 2.800478, 9.919976], [9.5e-05, 2.800478, 17.855957], [2.800481, 7e-06, 5.951986], [2.800481, 7e-06, 13.887967], [5.600905, 2.800522, 5.951986], [5.600905, 2.800522, 13.887967], [5.600905, 2.800522, 21.823948], [1.118639, 1.672718, 23.373661], [1.118639, 1.672718, 31.268395], [1.118639, 1.672718, 39.163129], [3.919139, 1.127782, 24.221602], [3.919139, 1.127782, 32.116336], [3.919139, 1.127782, 40.01107], [3.919139, 1.127782, 0.42397], [1.681861, 4.473218, 23.373661], [1.681861, 4.473218, 31.268395], [1.681861, 4.473218, 39.163129], [4.482361, 3.928282, 24.221602], [4.482361, 3.928282, 32.116336], [4.482361, 3.928282, 40.01107], [4.482361, 3.928282, 0.42397], [0.574313, 0.209046, 25.771315], [0.574313, 0.209046, 33.666049], [0.574313, 0.209046, 41.560783], [2.226187, 3.009546, 25.771315], [2.226187, 3.009546, 33.666049], [2.226187, 3.009546, 41.560783], [1.118639, 1.672718, 28.168969], [1.118639, 1.672718, 36.063703], [1.118639, 1.672718, 43.958437], [3.919139, 1.127782, 27.321029], [3.919139, 1.127782, 35.215763], [3.919139, 1.127782, 43.110497], [1.681861, 4.473218, 28.168969], [1.681861, 4.473218, 36.063703], [1.681861, 4.473218, 43.958437], [4.482361, 3.928282, 27.321029], [4.482361, 3.928282, 35.215763], [4.482361, 3.928282, 43.110497], [5.026687, 5.391954, 21.823948], [5.026687, 5.391954, 29.718682], [5.026687, 5.391954, 37.613416], [5.026687, 5.391954, 45.50815], [3.374813, 2.591454, 29.718682], [3.374813, 2.591454, 37.613416], [3.374813, 2.591454, 45.50815], [0.0, 0.0, 23.797632], [0.0, 0.0, 31.692366], [0.0, 0.0, 39.5871], [2.8005, 2.8005, 23.797632], [2.8005, 2.8005, 31.692366], [2.8005, 2.8005, 39.5871], [2.8005, 2.8005, 0.0], [0.0, 0.0, 27.744999], [0.0, 0.0, 35.639733], [0.0, 0.0, 43.534467], [2.8005, 2.8005, 27.744999], [2.8005, 2.8005, 35.639733], [2.8005, 2.8005, 43.534467], [2.863653, 5.330695, 25.771315], [2.863653, 5.330695, 33.666049], [2.863653, 5.330695, 41.560783], [5.537847, 2.530195, 25.771315], [5.537847, 2.530195, 33.666049], [5.537847, 2.530195, 41.560783], [2.737347, 0.270305, 21.823948], [2.737347, 0.270305, 29.718682], [2.737347, 0.270305, 37.613416], [2.737347, 0.270305, 45.50815], [0.063153, 3.070805, 29.718682], [0.063153, 3.070805, 37.613416], [0.063153, 3.070805, 45.50815]]}, "structure_after_relaxing_A": {"symbols": ["O", "O", "O", "O", "O", "O", "O", "O", "O", "O", "O", "O", "O", "O", "O", "O", "O", "O", "O", "O", "O", "O", "O", "O", "O", "O", "O", "O", "O", "O", "O", "O", "O", "Ti", "Ti", "Ti", "Ti", "Ti", "Ti", "Ti", "Ti", "Ti", "Ti", "Ti", "Ba", "Ba", "Ba", "Pb", "Pb", "Pb", "Ba", "Ba", "Pb", "Pb", "Pb", "O", "O", "O", "O", "O", "O", "O", "O", "O", "O", "O", "O", "O", "O", "O", "O", "O", "O", "O", "O", "O", "O", "O", "O", "O", "O", "O", "O", "O", "O", "O", "O", "O", "O", "O", "O", "O", "O", "O", "Sn", "Sn", "Sn", "Sn", "Sn", "Sn", "Sn", "Sn", "Sn", "Sn", "Sn", "Sn", "Sn", "Ca", "Ca", "Ca", "Ca", "Ca", "Ca", "Ca", "Ca", "Ca", "Ca", "Ca", "Ca", "Ca"], "cell": [[5.601, 0.0, 0.0], [0.0, 5.601, 0.0], [0.0, 0.0, 47.481833]], "positions": [[1.248072, 1.489246, 47.141027], [1.392614, 1.407894, 7.935836], [1.393072, 1.355335, 15.852498], [4.208458, 1.407951, 7.936172], [4.211194, 1.35524, 15.899875], [1.559641, 4.394797, 47.120128], [1.392542, 4.193049, 7.935789], [1.389854, 4.139218, 15.841937], [4.208386, 4.193106, 7.936126], [4.200784, 4.13421, 15.909106], [0.105735, 5.511019, 1.998548], [0.000212, 5.600959, 9.919976], [0.067126, 5.484004, 17.86017], [2.667633, 2.791961, 1.994017], [2.800161, 2.800512, 9.919976], [2.712107, 2.798552, 17.862973], [1.409752, 1.3434, 4.021311], [1.392614, 1.407894, 11.904116], [1.39524, 1.342238, 20.005795], [4.208038, 1.344167, 3.940405], [4.208458, 1.407951, 11.90378], [4.188238, 1.325244, 19.732224], [1.396463, 4.129271, 4.027906], [1.392542, 4.193049, 11.904163], [1.513999, 4.224209, 20.034933], [4.19991, 4.122888, 3.918521], [4.208386, 4.193106, 11.903826], [4.247604, 4.118925, 19.726163], [5.578697, -0.088587, 5.962691], [5.600788, 4.1e-05, 13.887967], [2.838131, 2.800574, 5.958275], [2.800839, 2.800488, 13.887967], [3.10036, 2.628764, 21.772955], [-0.056609, 0.057854, -0.122064], [0.0, 0.0, 7.935981], [-0.003675, 0.11631, 15.876955], [2.8005, 2.8005, 7.935981], [2.768167, 2.880147, 15.88796], [0.002375, 0.128707, 3.939583], [0.0, 0.0, 11.903971], [-0.037663, 0.137251, 19.87773], [2.760627, 2.866473, 3.986776], [2.8005, 2.8005, 11.903971], [2.827407, 2.917736, 19.867358], [2.78436, 5.607132, 1.987941], [2.800519, 5.600993, 9.919976], [2.781334, 5.651639, 17.867282], [-0.050051, 2.991892, 2.077792], [9.5e-05, 2.800478, 9.919976], [-0.046416, 3.012271, 17.806304], [2.800045, 0.024679, 5.963013], [2.800481, 7e-06, 13.887967], [5.568654, 2.94515, 5.989054], [5.600905, 2.800522, 13.887967], [5.630746, 2.926006, 21.726294], [1.132796, 1.687447, 23.526092], [1.118639, 1.672718, 31.268395], [1.1222, 1.673439, 39.150919], [3.961321, 1.141652, 24.168317], [3.919139, 1.127782, 32.116336], [3.924763, 1.137752, 40.009829], [4.095887, 1.195856, 0.079115], [1.781181, 4.545278, 23.405112], [1.681861, 4.473218, 31.268395], [1.680258, 4.474641, 39.154572], [4.505201, 3.932888, 24.1914], [4.482361, 3.928282, 32.116336], [4.478197, 3.937484, 40.009465], [4.459818, 4.028975, 0.145665], [0.58088, 0.181423, 25.789851], [0.574313, 0.209046, 33.666049], [0.587459, 0.222395, 41.544273], [2.255734, 3.027973, 25.782856], [2.226187, 3.009546, 33.666049], [2.213342, 3.01612, 41.54258], [1.132594, 1.670573, 28.165477], [1.118639, 1.672718, 36.063703], [1.099742, 1.694257, 43.95493], [3.93392, 1.131987, 27.309515], [3.919139, 1.127782, 35.215763], [3.919871, 1.13081, 43.102576], [1.686929, 4.466273, 28.191933], [1.681861, 4.473218, 36.063703], [1.69331, 4.493472, 43.93976], [4.499583, 3.923904, 27.323111], [4.482361, 3.928282, 35.215763], [4.474422, 3.946612, 43.096935], [5.214397, 5.541911, 21.787711], [5.02563, 5.393199, 29.72176], [5.026687, 5.391954, 37.613416], [5.130724, 5.441749, 45.503078], [3.385546, 2.587447, 29.723163], [3.374813, 2.591454, 37.613416], [3.333164, 2.630578, 45.44881], [0.049925, -0.017869, 23.811521], [0.0, 0.0, 31.692366], [0.002463, 0.00498, 39.579341], [2.80925, 2.80526, 23.814262], [2.8005, 2.8005, 31.692366], [2.799141, 2.804185, 39.577592], [2.819419, 2.829881, -0.067057], [0.008852, -0.003882, 27.754511], [0.0, 0.0, 35.639733], [0.014612, 0.004628, 43.506566], [2.817015, 2.806624, 27.752192], [2.8005, 2.8005, 35.639733], [2.784166, 2.80274, 43.501463], [2.882252, 5.352163, 25.744244], [2.863653, 5.330695, 33.666049], [2.874448, 5.333383, 41.5521], [5.564781, 2.518501, 25.768923], [5.537847, 2.530195, 33.666049], [5.526201, 2.536484, 41.557525], [2.813516, 0.209711, 21.695012], [2.739474, 0.272034, 29.723362], [2.737347, 0.270305, 37.613416], [2.759282, 0.235348, 45.523575], [0.073326, 3.070899, 29.714271], [0.063153, 3.070805, 37.613416], [0.046404, 3.051148, 45.576012]]}}, "run_times": ["r²SCAN relaxation of a strained layer in the DFT code, 4 runs (20 atoms): 25 to 107 s each on 16 vCPUs (AMD EPYC).", "r²SCAN bands and permittivity of a strained layer in the DFT code, 2 runs (20 atoms): 58 to 111 s each on 16 vCPUs (AMD EPYC, Intel Xeon).", "r²SCAN, HSE06, dielectric-dependent hybrid and spin–orbit levels of a strained layer in the DFT code, 2 runs (20 atoms): 126 to 127 s each on 16 vCPUs (AMD EPYC).", "r²SCAN relaxation of the superlattice (120 atoms): 223 s on 16 vCPUs (AMD EPYC)."]}